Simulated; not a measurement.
{"formula": "Sc6Ni5Sn", "space_group": "Cmmm", "property": "orbital make-up of the electronic states", "method": {"name": "r²SCAN, with Löwdin's projections of the states", "program": "our DFT code", "known_error": "In our tests on 61 crystals, our DFT code and VASP agreed within 0.05 eV on a centre and 1 point on a share nine times in ten, but another choice of orbitals often changes a share by 10 to 60% of itself, and typically moves a centre by 0.1 eV, or by 0.3 for an early metal's d and 0.7 for a metal's p."}, "notes": ["Our DFT code projects the states on free atoms' orbitals, made orthogonal by Löwdin's method, and our own script averages over energy, so counts and shares are approximate.", "A shell's centre is the mean energy of the middle 80% of its filled states, over all its element's atoms, and its marks are the means around their 10% and 90% points. Its count includes its share of the bonds, so a formally empty shell has one too.", "Energies are from the Fermi level, and states are counted down to −12 eV, or −17 for Sc 3d, Sn 5s and Sn 5p. A shell may have gaps between its marks, so its centre is a mean and needn't be a level. Weight in a distant band can pull a mark far out, and the centre too.", "Densities of states are of both spins, and are converged to about 5%, except beside narrow peaks and in dips. Those at the Fermi level are averaged over about 0.1 eV, so beside a steep edge they take in its tail.", "The rest of the states lies in shells that aren't named, such as most elements' outer s, or in no orbital, as between the atoms. Most metals' empty p shells aren't projected on, so their neighbours' counts and shares take in part of that weight.", "The d shell of Sc is wide enough to take in part of the neighbours' states, so its weight in the filled states and at the Fermi level can be too high.", "These states are calculated without spin–orbit coupling, which would split Sn 5p."], "values": {"filled_shells": {"Sc 3d": {"electrons_per_atom": 1.9, "centre_eV": -2.09, "lower_mark_eV": -3.9, "upper_mark_eV": -0.4}, "Ni 3d": {"electrons_per_atom": 8.9, "centre_eV": -1.94, "lower_mark_eV": -2.7, "upper_mark_eV": -1.0}, "Sn 5s": {"electrons_per_atom": 1.4, "centre_eV": -8.25, "lower_mark_eV": -9.0, "upper_mark_eV": -4.2}, "Sn 5p": {"electrons_per_atom": 3.4, "centre_eV": -3.03, "lower_mark_eV": -5.0, "upper_mark_eV": -0.7}}, "states_at_the_fermi_level_per_eV_per_atom": 0.69, "mean_states_per_eV_per_atom_in_ranges_from_the_fermi_level": {"−1.5 to 0 eV": 0.74, "−0.3 to 0 eV": 0.71, "0 to 0.3 eV": 0.6, "0 to 1.5 eV": 0.87}, "shares_at_the_fermi_level_percent": {"Sc 3d": 41, "Ni 3d": 33, "Sn 5p": 5, "the rest": 19}, "states_at_the_fermi_level_per_eV_per_atom_of_its_element": {"Sc 3d": 0.57, "Ni 3d": 0.56, "Sn 5s": 0.03, "Sn 5p": 0.45}}, "structure": {"cell": {"a": 4.558, "b": 13.664, "c": 6.46}, "sites": [["Sc", "4k", 0, 0, 0.2289], ["Sc", "8n", 0, 0.3248, 0.2422], ["Ni", "2b", 0.5, 0, 0], ["Ni", "4i", 0, 0.1641, 0], ["Ni", "4j", 0, 0.1579, 0.5], ["Sn", "2c", 0.5, 0, 0.5]], "relaxed_in": "r²SCAN", "starting_structure": "a calculated one from the Alexandria database"}, "ground_state": {"method": "r²SCAN", "program": "our DFT code", "energy_above_hull_meV_per_atom": 79, "magnetic_order": "none"}, "notes_on_the_results": {"notes": ["Within 1.5 eV of the Fermi level the density of states, per eV and atom and averaged over about 0.1 eV, is highest (1.69) at the lower end of that range. Within 1.5 eV of the Fermi level it is lowest (0.50) at +1.30 eV."]}, "run_times": {"this_property": ["Our DFT code, r²SCAN single point with density of states (12 atoms, 384 k-points, 2,250-point k-mesh for the density of states): 77 s on 16 vCPUs (Intel Xeon)."]}}